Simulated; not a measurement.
{"material": "amorphous Y₀.₇P₀.₃O₁.₈ on SiGe", "family": "amorphous insulators on silicon, germanium and other cubic channels", "design": {"channel": "SiGe", "host": "Y", "guest": "P", "share": 0.3, "nitrogen": 0}, "what": "one periodic stack of amorphous Y₀.₇P₀.₃O₁.₈ and SiGe(001), with two interfaces", "formula": "Y28Ge44O88P12Si44", "method": "A stack is periodic, with two abrupt interfaces on SiGe(001), and has no native oxide, interlayer, hydrogen or fixed charge. The insulator has just enough extra anions to take the electrons of the faces' cut bonds. The channel is an unstrained, ordered cell of eight atoms, and not a random alloy. The insulator was melted and quenched between the faces by the learned potential PET-MAD, with every mass set to 25 u, under restraints that keep the channel whole, its back bonds free of anions, the anions apart and the film unpolarised. Then r²SCAN relaxed it for up to about eight steps at one k-point, with the channel's inner planes held, and lined up the two sides by the potentials at their atoms. The insulator's edges are medians over 6 cells of the glass alone, which PET-MAD quenched and r²SCAN relaxed. They are from PBE0 with 1/ε∞ of exact exchange, in one snapshot of PET-MAD's zero-point and 300 K vibrations. The channel's edges are HSE06's at r²SCAN's lattice, with the valence edge raised as spin–orbit coupling raises r²SCAN's. The code is our DFT code, but for the channel's lattice and spin–orbit shift and the glass's ε∞, which are VASP's.", "check_against_measurements": {"summary": "This method failed its check, against internal photoemission from one group on 12 channels and photoemission from seven groups on silicon. Between channels, a change in the insulator's conduction edge over the channel's valence edge was 0.68 eV off (root mean square), where 0.5 was allowed and predicting no change gives 0.70. A change of insulator was 0.69 eV off for electrons, against 0.64, and 0.87 for holes, against 0.92. Without silica, both were about twice as far off as predicting no change. Against internal photoemission, the conduction edges of insulators other than silica lay 0.5 eV too low on silicon, on average, and 0.5 eV too high on germanium. Barriers for holes were 0.7 eV too high on average, and Al₂O₃'s and HfO₂'s on silicon 0.9 to 2.3 eV too high. Nine of the alloy channels weren't compared, SiGe among them. The channel's gap, which the barrier for electrons subtracts, is unchecked, as are the density, the permittivity and the bonds.", "properties": {}}, "caveats": ["The potential feels no long-range field, and it sets where the ions near the interface end up, and so the interface's dipole. Melting eight pairs again in r²SCAN moved their mean barriers by up to 0.7 eV, and the standard errors leave that out.", "A stack has a gap if r²SCAN gives it over 0.3 eV at its one k-point. The others are averaged in, and the mean is unsound if they are the majority.", "By our own rule, a cell is partly crystallised if its cations' strongest Bragg peak is over half a perfect crystal's. Glassy ones have 0.15 to 0.4 of it, and some lie between.", "The hybrid's gaps of these glasses can miss those of real films by about 2 eV either way. Silica's is 9.9 eV against a measured 8.9 (Afanas'ev and Stesmans, 2000)."], "this_stack": {"electron_barrier_ev": 1.776, "hole_barrier_ev": 4.401, "r2scan_gap_at_one_k_point_ev": 1.028}, "mean_of_all_stacks": {"electron_barrier_ev": 2.742, "hole_barrier_ev": 3.435, "percent_with_a_gap": 100.0}, "partly_crystallised": false, "strongest_bragg_peak_of_the_cations": 0.23, "mean_atom_of_the_channel_faces": {"bonds_to_insulator_anions": 2.125, "bonds_to_insulator_cations": 0.0, "bonds_along_the_face": 0.0, "share_with_under_four_bonds": 0.0}, "largest_force_left_ev_angstrom": 0.108, "quench_ps": 13.8, "structure_from_learned_potential": {"lattice_angstrom": [[11.106, 0.0, 0.0], [0.0, 11.106, 0.0], [0.0, 0.0, 30.773]], "sites_fractional": [["Si", 0.0012, 0.9797, 0.4469], ["Ge", 0.2805, 0.2704, 0.4523], ["Si", 0.0118, 0.4835, 0.4642], ["Ge", 0.2031, 0.7162, 0.4565], ["Si", 0.5184, 0.9959, 0.4455], ["Ge", 0.7318, 0.2003, 0.455], ["Si", 0.4776, 0.4897, 0.4573], ["Ge", 0.7717, 0.7751, 0.4497], ["Si", 0.1226, 0.3776, 0.409], ["Ge", 0.3871, 0.1247, 0.4059], ["Si", 0.1228, 0.8629, 0.4033], ["Ge", 0.3706, 0.6187, 0.409], ["Si", 0.6207, 0.3715, 0.4143], ["Ge", 0.8856, 0.1213, 0.4052], ["Si", 0.6272, 0.8695, 0.4009], ["Ge", 0.8922, 0.6142, 0.4097], ["Si", 0.0055, 0.2528, 0.362], ["Ge", 0.2491, 0.0007, 0.3622], ["Si", 0.9979, 0.7455, 0.3596], ["Ge", 0.2438, 0.4994, 0.3616], ["Si", 0.5077, 0.2538, 0.3622], ["Ge", 0.7506, 0.002, 0.3593], ["Si", 0.4975, 0.7444, 0.3615], ["Ge", 0.7463, 0.4999, 0.3657], ["Si", 0.1223, 0.125, 0.3158], ["Ge", 0.3778, 0.375, 0.3158], ["Si", 0.1223, 0.625, 0.3158], ["Ge", 0.3778, 0.875, 0.3158], ["Si", 0.6223, 0.125, 0.3158], ["Ge", 0.8778, 0.375, 0.3158], ["Si", 0.6223, 0.625, 0.3158], ["Ge", 0.8778, 0.875, 0.3158], ["Si", 0.0027, 0.0, 0.2707], ["Ge", 0.2472, 0.25, 0.2707], ["Si", 0.0027, 0.5, 0.2707], ["Ge", 0.2472, 0.75, 0.2707], ["Si", 0.5027, 0.0, 0.2707], ["Ge", 0.7472, 0.25, 0.2707], ["Si", 0.5027, 0.5, 0.2707], ["Ge", 0.7472, 0.75, 0.2707], ["Si", 0.1223, 0.375, 0.2256], ["Ge", 0.3778, 0.125, 0.2256], ["Si", 0.1223, 0.875, 0.2256], ["Ge", 0.3778, 0.625, 0.2256], ["Si", 0.6223, 0.375, 0.2256], ["Ge", 0.8778, 0.125, 0.2256], ["Si", 0.6223, 0.875, 0.2256], ["Ge", 0.8778, 0.625, 0.2256], ["Si", 0.0027, 0.25, 0.1805], ["Ge", 0.2472, 0.0, 0.1805], ["Si", 0.0027, 0.75, 0.1805], ["Ge", 0.2472, 0.5, 0.1805], ["Si", 0.5027, 0.25, 0.1805], ["Ge", 0.7472, 0.0, 0.1805], ["Si", 0.5027, 0.75, 0.1805], ["Ge", 0.7472, 0.5, 0.1805], ["Si", 0.1223, 0.125, 0.1353], ["Ge", 0.3778, 0.375, 0.1353], ["Si", 0.1223, 0.625, 0.1353], ["Ge", 0.3778, 0.875, 0.1353], ["Si", 0.6223, 0.125, 0.1353], ["Ge", 0.8778, 0.375, 0.1353], ["Si", 0.6223, 0.625, 0.1353], ["Ge", 0.8778, 0.875, 0.1353], ["Si", 0.997, 0.0074, 0.0891], ["Ge", 0.2439, 0.25, 0.0896], ["Si", 0.0048, 0.4991, 0.0898], ["Ge", 0.2437, 0.7536, 0.0892], ["Si", 0.5093, 0.995, 0.0889], ["Ge", 0.7541, 0.246, 0.0875], ["Si", 0.5009, 0.5044, 0.0919], ["Ge", 0.7453, 0.7516, 0.0892], ["Si", 0.1003, 0.3586, 0.0446], ["Ge", 0.3839, 0.1206, 0.0466], ["Si", 0.1099, 0.8774, 0.0451], ["Ge", 0.3803, 0.6314, 0.0465], ["Si", 0.6205, 0.3767, 0.0486], ["Ge", 0.8916, 0.1357, 0.0363], ["Si", 0.626, 0.8738, 0.0401], ["Ge", 0.8778, 0.6253, 0.045], ["Si", 0.0295, 0.1982, 0.9738], ["Ge", 0.2318, 0.017, 0.0025], ["Si", 0.9718, 0.7674, 0.9987], ["Ge", 0.2525, 0.4808, 0.0114], ["Si", 0.4793, 0.2754, 0.0063], ["Ge", 0.7681, 0.9918, 0.992], ["Si", 0.5189, 0.728, 0.9971], ["Ge", 0.7275, 0.5173, 0.0017], ["Y", 0.1696, 0.3215, 0.5544], ["O", 0.3861, 0.8208, 0.8137], ["Y", 0.3556, 0.863, 0.9048], ["O", 0.5525, 0.2021, 0.6864], ["O", 0.2258, 0.6933, 0.6154], ["O", 0.472, 0.7357, 0.6767], ["O", 0.5477, 0.9674, 0.6358], ["O", 0.4568, 0.0033, 0.7417], ["O", 0.7126, 0.0466, 0.9429], ["O", 0.4151, 0.4179, 0.7894], ["O", 0.6783, 0.3266, 0.7848], ["O", 0.8862, 0.8951, 0.4638], ["P", 0.1259, 0.0508, 0.8365], ["O", 0.5546, 0.5959, 0.7743], ["O", 0.9767, 0.3995, 0.6845], ["Y", 0.9403, 0.2242, 0.885], ["Y", 0.1505, 0.371, 0.7158], ["P", 0.7178, 0.1956, 0.7964], ["O", 0.0617, 0.3952, 0.505], ["Y", 0.4019, 0.4218, 0.9215], ["O", 0.312, 0.2598, 0.7008], ["O", 0.8536, 0.0455, 0.6789], ["O", 0.7741, 0.5174, 0.8664], ["O", 0.331, 0.1764, 0.7858], ["O", 0.8703, 0.4459, 0.4716], ["P", 0.2337, 0.5541, 0.623], ["O", 0.6491, 0.8447, 0.7376], ["P", 0.8273, 0.601, 0.5888], ["O", 0.2652, 0.8353, 0.708], ["O", 0.1645, 0.1613, 0.9894], ["O", 0.7142, 0.8059, 0.5043], ["O", 0.7307, 0.1268, 0.7527], ["Y", 0.2722, 0.3217, 0.8338], ["P", 0.7176, 0.3994, 0.6348], ["O", 0.6121, 0.1409, 0.8224], ["O", 0.3599, 0.4932, 0.6198], ["Y", 0.9361, 0.0606, 0.7493], ["O", 0.2178, 0.7879, 0.5101], ["O", 0.7319, 0.4968, 0.6696], ["O", 0.1255, 0.7666, 0.767], ["Y", 0.4501, 0.795, 0.744], ["O", 0.0141, 0.3156, 0.9431], ["O", 0.8603, 0.8792, 0.7601], ["O", 0.453, 0.7734, 0.9542], ["Y", 0.4272, 0.0194, 0.8175], ["O", 0.2439, 0.9968, 0.8526], ["O", 0.0513, 0.6031, 0.831], ["Y", 0.3728, 0.8409, 0.6298], ["O", 0.3775, 0.3906, 0.4748], ["O", 0.2285, 0.9493, 0.9491], ["O", 0.5855, 0.4682, 0.9049], ["Y", 0.0518, 0.9019, 0.9215], ["O", 0.8875, 0.8746, 0.9751], ["P", 0.5503, 0.0232, 0.5889], ["O", 0.254, 0.1954, 0.5039], ["O", 0.4761, 0.4599, 0.7145], ["Y", 0.4767, 0.2604, 0.7469], ["O", 0.3397, 0.6111, 0.7562], ["Y", 0.2641, 0.9912, 0.5122], ["Y", 0.0774, 0.6996, 0.5549], ["P", 0.7194, 0.4418, 0.9036], ["O", 0.2227, 0.9733, 0.5821], ["O", 0.5863, 0.4008, 0.6202], ["O", 0.4662, 0.7156, 0.5872], ["O", 0.9895, 0.0915, 0.9385], ["Y", 0.7295, 0.518, 0.7985], ["O", 0.1193, 0.1862, 0.8485], ["Y", 0.9542, 0.2214, 0.6521], ["O", 0.246, 0.1958, 0.6057], ["O", 0.0117, 0.3985, 0.8537], ["O", 0.4825, 0.9964, 0.8836], ["O", 0.6187, 0.6259, 0.984], ["Y", 0.6379, 0.0324, 0.6964], ["O", 0.8128, 0.7829, 0.6867], ["Y", 0.4303, 0.2737, 0.6402], ["O", 0.0683, 0.0152, 0.4917], ["Y", 0.5858, 0.1502, 0.9035], ["O", 0.5133, 0.1549, 0.5908], ["O", 0.4547, 0.9492, 0.5635], ["O", 0.2716, 0.5043, 0.8674], ["O", 0.5283, 0.252, 0.9582], ["O", 0.6765, 0.0011, 0.5705], ["O", 0.1361, 0.4314, 0.7856], ["P", 0.0256, 0.477, 0.8131], ["O", 0.0001, 0.2744, 0.5829], ["P", 0.1324, 0.8118, 0.721], ["O", 0.7068, 0.6617, 0.5923], ["O", 0.1584, 0.5101, 0.583], ["P", 0.7781, 0.7945, 0.7355], ["O", 0.0729, 0.9383, 0.712], ["O", 0.4354, 0.9166, 0.479], ["O", 0.7915, 0.663, 0.7519], ["Y", 0.2445, 0.0763, 0.7269], ["O", 0.084, 0.6149, 0.4812], ["O", 0.4051, 0.2709, 0.8791], ["Y", 0.8791, 0.3486, 0.5332], ["O", 0.1872, 0.7548, 0.8853], ["O", 0.1813, 0.5174, 0.6666], ["P", 0.2052, 0.067, 0.6183], ["Y", 0.9151, 0.5784, 0.6941], ["O", 0.0687, 0.1882, 0.7153], ["O", 0.7664, 0.2757, 0.6408], ["Y", 0.5386, 0.6014, 0.6354], ["Y", 0.8331, 0.9603, 0.5312], ["O", 0.8067, 0.1821, 0.5073], ["O", 0.8952, 0.5987, 0.5461], ["O", 0.7453, 0.3059, 0.8943], ["O", 0.6221, 0.0811, 0.4678], ["O", 0.033, 0.7135, 0.9544], ["Y", 0.1123, 0.5731, 0.9076], ["O", 0.2895, 0.0293, 0.6555], ["O", 0.9188, 0.6338, 0.6242], ["O", 0.0723, 0.0613, 0.6314], ["O", 0.954, 0.8574, 0.5762], ["O", 0.0589, 0.7324, 0.6893], ["Y", 0.5277, 0.7636, 0.5246], ["Y", 0.9507, 0.8899, 0.6489], ["O", 0.1145, 0.0383, 0.7868], ["O", 0.7949, 0.4545, 0.5937], ["O", 0.9188, 0.4759, 0.7811], ["O", 0.8425, 0.1843, 0.8172], ["O", 0.0154, 0.9917, 0.8578], ["Y", 0.2395, 0.6842, 0.8199], ["P", 0.4455, 0.5221, 0.7578], ["O", 0.2394, 0.5207, 0.9553], ["O", 0.7833, 0.476, 0.947], ["O", 0.5233, 0.5862, 0.4925], ["O", 0.3746, 0.3762, 0.9944]]}, "structure_after_r2scan": {"lattice_angstrom": [[11.106, 0.0, 0.0], [0.0, 11.106, 0.0], [0.0, 0.0, 30.773]], "sites_fractional": [["Si", 0.9958, 0.9781, 0.4439], ["Ge", 0.2808, 0.2703, 0.4507], ["Si", 0.0095, 0.4832, 0.4614], ["Ge", 0.2042, 0.7153, 0.4546], ["Si", 0.5165, 0.9976, 0.4459], ["Ge", 0.7312, 0.1971, 0.455], ["Si", 0.4767, 0.4858, 0.4568], ["Ge", 0.7685, 0.7737, 0.4487], ["Si", 0.123, 0.3742, 0.409], ["Ge", 0.3875, 0.1255, 0.4052], ["Si", 0.1231, 0.8621, 0.4025], ["Ge", 0.3706, 0.6163, 0.4089], ["Si", 0.6217, 0.3697, 0.4149], ["Ge", 0.8823, 0.1225, 0.404], ["Si", 0.6229, 0.8681, 0.4013], ["Ge", 0.891, 0.6146, 0.4102], ["Si", 0.0051, 0.2523, 0.3613], ["Ge", 0.2496, 0.0003, 0.3616], ["Si", 0.9952, 0.7442, 0.3595], ["Ge", 0.2423, 0.4974, 0.3611], ["Si", 0.5089, 0.2544, 0.3618], ["Ge", 0.7487, 0.9993, 0.3591], ["Si", 0.4953, 0.7436, 0.361], ["Ge", 0.7461, 0.4986, 0.3655], ["Si", 0.1223, 0.125, 0.3158], ["Ge", 0.3778, 0.375, 0.3158], ["Si", 0.1223, 0.625, 0.3158], ["Ge", 0.3778, 0.875, 0.3158], ["Si", 0.6223, 0.125, 0.3158], ["Ge", 0.8778, 0.375, 0.3158], ["Si", 0.6223, 0.625, 0.3158], ["Ge", 0.8778, 0.875, 0.3158], ["Si", 0.0027, 0.0, 0.2707], ["Ge", 0.2472, 0.25, 0.2707], ["Si", 0.0027, 0.5, 0.2707], ["Ge", 0.2472, 0.75, 0.2707], ["Si", 0.5027, 0.0, 0.2707], ["Ge", 0.7472, 0.25, 0.2707], ["Si", 0.5027, 0.5, 0.2707], ["Ge", 0.7472, 0.75, 0.2707], ["Si", 0.1223, 0.375, 0.2256], ["Ge", 0.3778, 0.125, 0.2256], ["Si", 0.1223, 0.875, 0.2256], ["Ge", 0.3778, 0.625, 0.2256], ["Si", 0.6223, 0.375, 0.2256], ["Ge", 0.8778, 0.125, 0.2256], ["Si", 0.6223, 0.875, 0.2256], ["Ge", 0.8778, 0.625, 0.2256], ["Si", 0.0027, 0.25, 0.1805], ["Ge", 0.2472, 0.0, 0.1805], ["Si", 0.0027, 0.75, 0.1805], ["Ge", 0.2472, 0.5, 0.1805], ["Si", 0.5027, 0.25, 0.1805], ["Ge", 0.7472, 0.0, 0.1805], ["Si", 0.5027, 0.75, 0.1805], ["Ge", 0.7472, 0.5, 0.1805], ["Si", 0.1223, 0.125, 0.1353], ["Ge", 0.3778, 0.375, 0.1353], ["Si", 0.1223, 0.625, 0.1353], ["Ge", 0.3778, 0.875, 0.1353], ["Si", 0.6223, 0.125, 0.1353], ["Ge", 0.8778, 0.375, 0.1353], ["Si", 0.6223, 0.625, 0.1353], ["Ge", 0.8778, 0.875, 0.1353], ["Si", 0.9971, 0.006, 0.089], ["Ge", 0.2433, 0.2509, 0.0898], ["Si", 0.0056, 0.4986, 0.0901], ["Ge", 0.2446, 0.7524, 0.09], ["Si", 0.5086, 0.9948, 0.0894], ["Ge", 0.7547, 0.2462, 0.0878], ["Si", 0.5006, 0.5042, 0.0919], ["Ge", 0.7462, 0.7504, 0.0895], ["Si", 0.0987, 0.3581, 0.044], ["Ge", 0.3828, 0.1197, 0.0466], ["Si", 0.1104, 0.8734, 0.0455], ["Ge", 0.3778, 0.6292, 0.0463], ["Si", 0.6209, 0.3756, 0.0486], ["Ge", 0.8877, 0.1318, 0.0366], ["Si", 0.6242, 0.8709, 0.0411], ["Ge", 0.8775, 0.6228, 0.0446], ["Si", 0.0236, 0.1968, 0.977], ["Ge", 0.2288, 0.0154, 0.0037], ["Si", 0.9724, 0.7656, 0.9988], ["Ge", 0.2519, 0.4782, 0.0118], ["Si", 0.4789, 0.2744, 0.007], ["Ge", 0.7657, 0.9862, 0.9946], ["Si", 0.517, 0.7275, 0.9992], ["Ge", 0.7241, 0.518, 0.002], ["Y", 0.1752, 0.3247, 0.5516], ["O", 0.3947, 0.8216, 0.8108], ["Y", 0.3581, 0.8668, 0.9065], ["O", 0.5637, 0.2005, 0.6868], ["O", 0.2381, 0.694, 0.615], ["O", 0.4813, 0.7363, 0.6743], ["O", 0.5657, 0.9643, 0.6378], ["O", 0.4718, 0.0029, 0.7411], ["O", 0.7105, 0.0428, 0.9455], ["O", 0.4233, 0.418, 0.7883], ["O", 0.6865, 0.3255, 0.7847], ["O", 0.8815, 0.8934, 0.4606], ["P", 0.135, 0.0511, 0.8361], ["O", 0.564, 0.5955, 0.7736], ["O", 0.989, 0.3976, 0.6846], ["Y", 0.9493, 0.2261, 0.8863], ["Y", 0.1636, 0.3705, 0.7152], ["P", 0.7284, 0.1957, 0.7972], ["O", 0.063, 0.4006, 0.5046], ["Y", 0.406, 0.4202, 0.9223], ["O", 0.3254, 0.259, 0.7004], ["O", 0.8689, 0.0465, 0.6784], ["O", 0.7793, 0.5131, 0.8659], ["O", 0.3419, 0.1755, 0.7851], ["O", 0.8703, 0.4359, 0.4705], ["P", 0.2425, 0.5553, 0.6224], ["O", 0.6625, 0.8392, 0.7364], ["P", 0.8358, 0.5978, 0.5876], ["O", 0.2771, 0.8409, 0.7081], ["O", 0.1605, 0.1576, 0.9909], ["O", 0.7171, 0.804, 0.5046], ["O", 0.7444, 0.1261, 0.7538], ["Y", 0.2816, 0.3221, 0.8334], ["P", 0.73, 0.3988, 0.6358], ["O", 0.6227, 0.14, 0.8227], ["O", 0.3675, 0.492, 0.6198], ["Y", 0.9488, 0.0613, 0.7477], ["O", 0.2193, 0.7867, 0.5086], ["O", 0.7462, 0.497, 0.6701], ["O", 0.1352, 0.7651, 0.7651], ["Y", 0.462, 0.7948, 0.7419], ["O", 0.0105, 0.3137, 0.9454], ["O", 0.8725, 0.8796, 0.7584], ["O", 0.451, 0.7778, 0.9567], ["Y", 0.4373, 0.0179, 0.8174], ["O", 0.253, 0.9973, 0.852], ["O", 0.0591, 0.6036, 0.8298], ["Y", 0.3893, 0.8418, 0.6259], ["O", 0.3748, 0.3888, 0.4756], ["O", 0.2271, 0.9517, 0.9492], ["O", 0.5887, 0.4654, 0.9038], ["Y", 0.0501, 0.906, 0.9226], ["O", 0.8867, 0.8725, 0.9762], ["P", 0.5758, 0.0201, 0.5909], ["O", 0.2475, 0.1936, 0.5015], ["O", 0.4872, 0.4598, 0.7137], ["Y", 0.4876, 0.2598, 0.7466], ["O", 0.3498, 0.611, 0.7548], ["Y", 0.2518, 0.9909, 0.5063], ["Y", 0.0836, 0.6944, 0.5527], ["P", 0.7227, 0.4406, 0.9037], ["O", 0.2457, 0.9827, 0.578], ["O", 0.5986, 0.399, 0.6213], ["O", 0.4723, 0.7084, 0.5846], ["O", 0.9874, 0.0906, 0.9396], ["Y", 0.7395, 0.5174, 0.7978], ["O", 0.1286, 0.1862, 0.8486], ["Y", 0.9688, 0.2208, 0.6504], ["O", 0.2565, 0.2024, 0.6048], ["O", 0.0296, 0.4003, 0.8559], ["O", 0.489, 0.9953, 0.8836], ["O", 0.6132, 0.6235, 0.9841], ["Y", 0.6513, 0.0323, 0.6974], ["O", 0.8279, 0.7816, 0.6853], ["Y", 0.4429, 0.27, 0.6396], ["O", 0.0543, 0.0121, 0.4911], ["Y", 0.5916, 0.1491, 0.9049], ["O", 0.529, 0.1491, 0.592], ["O", 0.4912, 0.9394, 0.5641], ["O", 0.2815, 0.5056, 0.8668], ["O", 0.5286, 0.2523, 0.9586], ["O", 0.7075, 0.0097, 0.5767], ["O", 0.1452, 0.4309, 0.7854], ["P", 0.0361, 0.4751, 0.8138], ["O", 0.0088, 0.2723, 0.5815], ["P", 0.1441, 0.8134, 0.7195], ["O", 0.7161, 0.6579, 0.5927], ["O", 0.1665, 0.5112, 0.5827], ["P", 0.7926, 0.7923, 0.734], ["O", 0.0841, 0.9397, 0.711], ["O", 0.4319, 0.9194, 0.4796], ["O", 0.8086, 0.6612, 0.7507], ["Y", 0.2575, 0.0751, 0.7254], ["O", 0.0879, 0.6137, 0.4796], ["O", 0.41, 0.2694, 0.8795], ["Y", 0.8831, 0.3453, 0.5317], ["O", 0.1976, 0.7543, 0.8843], ["O", 0.1886, 0.5193, 0.6661], ["P", 0.222, 0.0707, 0.6156], ["Y", 0.931, 0.5788, 0.6915], ["O", 0.0842, 0.1873, 0.7138], ["O", 0.7796, 0.2762, 0.6429], ["Y", 0.546, 0.5995, 0.6335], ["Y", 0.8449, 0.9595, 0.5293], ["O", 0.8107, 0.1777, 0.5065], ["O", 0.8992, 0.5958, 0.5442], ["O", 0.7509, 0.3047, 0.8961], ["O", 0.6203, 0.0807, 0.4693], ["O", 0.0347, 0.7154, 0.9539], ["Y", 0.1206, 0.5768, 0.907], ["O", 0.3061, 0.0321, 0.6528], ["O", 0.9305, 0.6313, 0.6219], ["O", 0.0896, 0.059, 0.629], ["O", 0.9677, 0.8556, 0.5746], ["O", 0.0733, 0.7356, 0.6866], ["Y", 0.5291, 0.7611, 0.5214], ["Y", 0.9632, 0.8909, 0.6467], ["O", 0.1247, 0.0397, 0.7863], ["O", 0.8054, 0.4517, 0.5938], ["O", 0.9265, 0.4662, 0.7838], ["O", 0.8515, 0.1881, 0.8189], ["O", 0.0248, 0.9917, 0.8575], ["Y", 0.249, 0.6853, 0.8189], ["P", 0.4551, 0.5218, 0.7567], ["O", 0.2409, 0.5165, 0.955], ["O", 0.7827, 0.4799, 0.9471], ["O", 0.5251, 0.58, 0.4926], ["O", 0.3732, 0.3728, 0.9951]]}, "definitions": "The barrier for holes is the channel's valence edge less the insulator's, and that for electrons is the insulator's conduction edge less the channel's. By our own rule, the glass's valence edge passes over one filled level for every 20 anions, which in oxides usually puts it 0.2 to 0.7 eV under the highest, and with nitrogen can put it further. Its conduction edge passes over up to as many empty levels that are spread over fewer than ten atoms.", "run_times": ["r²SCAN and HSE06 on the channel's crystal in our DFT code (8 atoms): 40 s on 16 vCPUs (AMD EPYC).", "melt, quench and vibrations of the glass with PET-MAD, 6 runs (101 atoms): 1,452 to 2,289 s each on 4 vCPUs (AMD EPYC).", "r²SCAN relaxation of the glass in our DFT code, 6 runs (101 atoms): 129 to 437 s each on 16 vCPUs (AMD EPYC).", "levels of the glass in our DFT code, once with HSE06 and twice with dielectric-dependent PBE0, 6 runs (101 atoms): 184 to 382 s each on 16 vCPUs (AMD EPYC).", "melt and quench of the insulator on the channel with PET-MAD, 10 runs (216 atoms): 576 to 1,354 s each on 16 vCPUs (AMD EPYC, Intel Xeon).", "r²SCAN relaxation of the stack in our DFT code, 10 runs (216 atoms): 161 to 466 s each on 16 vCPUs (AMD EPYC, Intel Xeon)."]}